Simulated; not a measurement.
{"formula": "TiV5Mo2", "space_group": "I4/mmm", "property": "Bader charges", "method": {"name": "r²SCAN, with Bader's analysis of the density", "program": "our DFT code", "known_error": "In our tests on over 100 crystals, our DFT code's and VASP's mean charges of an element differed by 0.01 e in the median, and by about 0.3 e at most, in perchlorates, where our DFT code's match a calculation with all the electrons."}, "notes": ["Sites are numbered by element in the order of the structure's list, and are given only where an element's atoms differ by 0.05 e or more.", "A Bader charge is not an oxidation state: in a salt it's usually smaller, and in an alloy it also counts how the atoms share the space.", "Our own script averages the atoms' charges, and gives any maximum of the density on a bond between two like atoms of a non-metal or metalloid to those atoms.", "Electrons between the atoms, as in an electride, count as an atom's unless the density has a maximum there.", "The remaining notes are on the crystal's structure and ground state.", "r²SCAN can give a metal moments that are too large, or that the real one lacks, and can choose the wrong order."], "structure": {"cell": {"a": 6.106, "c": 6.126}, "sites": [["Ti", "2a", 0, 0, 0], ["V", "2b", 0, 0, 0.5], ["V", "8f", 0.25, 0.25, 0.25], ["Mo", "4c", 0, 0.5, 0]], "relaxed_in": "r²SCAN", "starting_structure": "a calculated one from the Alexandria database"}, "values": {"mean_charges_e": {"Ti": 0.91, "V": 0.24, "Mo": -1.07}, "charges_of_unlike_sites_e": {"V1": 0.16, "V2": 0.27}, "mean_basin_volumes_Å3": {"Ti": 11.0, "V": 12.8, "Mo": 19.7}}, "ground_state": {"method": "r²SCAN", "program": "our DFT code", "energy_above_hull_meV_per_atom": 45, "magnetic_order": "ferromagnetic"}, "run_times": {"this_property": ["Our DFT code, r²SCAN single point with Bader charges (8 atoms, 768 k-points, spin-polarised): 83 s on 4 vCPUs (AMD EPYC)."]}}